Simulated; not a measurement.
{"formula": "Sc6P2Se3S", "space_group": "C2/m", "property": "relaxed structure and formation energy", "method": {"name": "r²SCAN", "program": "dft", "known_error": "On compounds other than oxides and halides in our tests, it missed measured formation enthalpies by 0.06 eV per atom and volumes by 1.6% on average. Its competing phases and elements may have used any of our builds. Put on one zero, their energies agreed within 0.13 meV per atom in nine of ten, but about one magnetic run in fifty ended in another state."}, "notes": ["A learned potential took the relaxation's first steps, and DFT finished it. No distortion of lower symmetry was looked for, except any that an order of spins or orbitals brings, so the crystal may be unstable against one.", "The hull is built from a list of measured and predicted phases of these elements, in the same method. Most of those were relaxed by a learned potential and then loosely by DFT, which in a few left the potential's cell as it was.", "In our tests the cohesive energies of 22 transition metals missed by 0.4 eV per atom on average, and a compound carries its elements' errors in proportion.", "The states at the Fermi level are averaged over about 0.1 eV.", "A label such as Sc1 counts that element's sites, in the structure's order.", "The formation energy is relative to hcp Sc (ferromagnetic in r²SCAN, unlike the real metal; the moments lower that metal by about 40 meV per Sc atom), black P (measured enthalpies usually start from red P or else from white P, which lies higher), trigonal Se and orthorhombic S₈.", "Our list of phases has no other structure of this formula, so none was compared."], "values": {"formation_energy_eV_per_atom": -1.898, "energy_above_hull_meV_per_atom": 15, "cohesive_energy_eV_per_atom": 5.35, "band_gap_eV": 0.0, "states_at_fermi_level_per_eV_per_atom": 0.39, "unenhanced_sommerfeld_coefficient_mJ_per_K2_per_mol_of_atoms": 0.93, "density_g_per_cm3": 4.28, "volume_Å3_per_atom": 19.42, "magnetic_order": "none", "dimensions_of_bonding": 3, "is_polar": false, "nearest_neighbours_Å": {"Sc–P": 2.57, "Sc–S": 2.61, "Sc–Se": 2.77}, "neighbours": {"Sc1": "2 P at 2.58 Å, 1 S at 2.64 Å, 3 Se (1 at 2.77 and 2 at 2.78 Å) and 3 Sc (1 at 3.55 and 2 at 3.58 Å) [ScP₂SSe₃ octahedron, angles 85 to 94°]", "Sc2": "3 P at 2.60 Å, 3 Se (1 at 2.79 and 2 at 2.80 Å) and 3 Sc (1 at 3.55 and 2 at 3.56 Å) [ScP₃Se₃ octahedron, angles 85 to 94°]", "Sc3": "1 P at 2.57 Å, 2 S at 2.61 Å, 3 Se (2 at 2.77 and 1 at 2.79 Å) and 3 Sc (2 at 3.58 and 1 at 3.60 Å) [ScPS₂Se₃ octahedron, angles 85 to 94°]", "P": "6 Sc (1 at 2.57, 2 at 2.58 and 3 at 2.60 Å)", "Se1 and Se2": "6 Sc at 2.77 to 2.80 Å", "S": "6 Sc (4 at 2.61 and 2 at 2.64 Å)"}, "lowest_mixture_of_other_formulas": [{"formula": "Sc2PSe", "space_group": "P6_3/mmc", "share_of_atoms": 0.667, "formation_energy_eV_per_atom": -1.861, "structure_is_by_analogy": true}, {"formula": "Sc2SeS", "space_group": "P6_3/mmc", "share_of_atoms": 0.333, "formation_energy_eV_per_atom": -2.017, "structure_is_by_analogy": true}], "energy_above_that_mixture_meV_per_atom": 15}, "structure": {"cell": {"a": 16.643, "b": 3.777, "c": 7.651, "beta": 104.27}, "sites": [["Sc", "4i", 0.1636, 0, 0.6009], ["Sc", "4i", 0.1727, 0, 0.0693], ["Sc", "4i", 0.4925, 0, 0.2609], ["P", "4i", 0.3335, 0, 0.1673], ["Se", "2a", 0, 0, 0], ["Se", "4i", 0.335, 0, 0.6658], ["S", "2c", 0, 0, 0.5]], "relaxed_in": "r²SCAN", "before_relaxation": {"source": "a calculated one from the Alexandria database", "space_group": "C2/m", "cell": {"a": 16.688, "b": 3.782, "c": 7.66, "beta": 104.37}, "sites": [["Sc", "4i", 0.1634, 0, 0.6007], ["Sc", "4i", 0.1728, 0, 0.0694], ["Sc", "4i", 0.4923, 0, 0.2609], ["P", "4i", 0.3334, 0, 0.1671], ["Se", "2a", 0, 0, 0], ["Se", "4i", 0.3349, 0, 0.6659], ["S", "2c", 0, 0, 0.5]]}}, "notes_on_the_results": {"notes": ["Through its 2 P, 3 Se and 1 S, Sc1 shares edges with 12 Sc, and corners with 6 Sc (Sc–P/S/Se–Sc 178 to 180°). Through its 3 P and 3 Se, Sc2 shares edges with 12 Sc, and corners with 6 Sc (Sc–P/Se–Sc 178 to 180°). Through its 1 P, 3 Se and 2 S, Sc3 shares edges with 12 Sc, and corners with 6 Sc (Sc–P/S/Se–Sc 179 to 180°).", "No lower state came from starting with parallel spins."]}, "run_times": {"relaxation_and_ground_state": ["The learned potential PET-MAD, first guess at the structure, which DFT may not use (12 atoms): 14 s on 4 vCPUs (AMD EPYC).", "r²SCAN single point, 2 runs (12 atoms): 13 s (135 k-points, light settings) and 15 s (36 k-points, spin-polarised) on 4 vCPUs (AMD EPYC).", "r²SCAN single point, 3 runs (12 atoms): from 8 s (135 k-points, spin-polarised, light settings) to 16 s (450 k-points) on 16 vCPUs (AMD EPYC), summing to 33 s.", "r²SCAN relaxation, 2 runs (12 atoms): 18 s (200 k-points, 5 steps) and 22 s (450 k-points, 4 steps) on 16 vCPUs (AMD EPYC).", "r²SCAN single point with band energies (12 atoms, 192 k-points, bands at 282 k-points): 9 s on 16 vCPUs (AMD EPYC).", "Together these used 25 vCPU-minutes."]}}